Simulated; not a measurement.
{"formula": "FeB", "space_group": "Pnma", "property": "relaxed structure and ground state", "method": {"name": "optB88-vdW", "program": "VASP 6.6.1", "in_general": "The crystal is relaxed with density functional theory in VASP, a plane-wave PAW code, using optB88-vdW, a nonlocal van der Waals functional, with spin. DFT starts from a learned potential's guess (PET-MAD or PET-OMat) where that lies near the starting structure, and from the starting structure too where the guess goes far. A few collinear magnetic orders are tried wherever a moment survives, and the relaxation keeps the starting symmetry unless such an order lowers it. All this is at 0 K, for perfectly ordered crystals, without zero-point energy, spin–orbit coupling or a Hubbard U. VASP gives the energies, forces and stresses, and our own optimiser moves the atoms and the cell, with the stress corrected for the finite cutoff.", "caveats": ["This functional's exchange is a GGA's, which makes a magnetic insulator's gap far too narrow, or closes it. In our test rev-vdW-DF2 gave NiCl₂ 1.0 eV, where HSE06 gave 4.2."]}, "notes": ["This functional's exchange is a GGA's, which makes a magnetic insulator's gap far too narrow, or closes it. In our test rev-vdW-DF2 gave NiCl₂ 1.0 eV, where HSE06 gave 4.2."], "structure": {"cell": {"a": 5.439, "b": 2.94, "c": 3.989}, "sites": [["Fe", "4c", 0.1777, 0.25, 0.1189], ["B", "4c", 0.0345, 0.25, 0.6184]], "relaxed_in": "optB88-vdW", "starting_structure": "a measured one from the Crystallography Open Database", "before_relaxation": {"space_group": "Pnma", "cell": {"a": 5.502, "b": 2.948, "c": 4.06}, "sites": [["Fe", "4c", 0.1771, 0.25, 0.1199], ["B", "4c", 0.0363, 0.25, 0.6141]]}}, "values": {"volume_Å3_per_atom": 7.97, "density_g_per_cm3": 6.94, "formation_energy_eV_per_atom": -0.325, "band_gap_eV": 0.0, "magnetic_order": "ferromagnetic", "net_spin_moment_μB_per_formula_unit": 1.16, "largest_atomic_spin_moment_μB": 1.2}, "measured": ["Measured at 300 K: a = 5.502 Å, b = 2.948 Å and c = 4.060 Å (Bocarsly et al., Chemistry of Materials, 2019; COD 4003012). The relaxed volume is 3.1% smaller. In the measured cell, the relaxed fractional coordinates put every atom within 0.02 Å of its measured place."], "notes_on_the_results": {"notes": ["Relaxed FeB: space group Pnma, 8 atoms in the primitive cell, 7.97 Å³ per atom, 6.94 g/cm³", "Neighbours: Fe has 7 B (4 at 2.14, 2 at 2.15 and 1 at 2.16 Å) and 10 Fe at 2.60 to 2.94 Å. B has 2 B at 1.79 Å (111° apart) and 7 Fe (4 at 2.14, 2 at 2.15 and 1 at 2.16 Å).", "Formation energy: −0.325 eV per atom, from ferromagnetic bcc Fe (space group Im-3m) and α-rhombohedral B (space group R-3m).", "Magnetism: ferromagnetic, with a net moment of 1.16 μB per formula unit (μ₀M = 0.850 T). The moments within atomic spheres, whose radii are about 0.4 of each atom's shortest bond and so grow with it, are Fe 1.20, B −0.04 μB.", "This is the lowest state found from 19 collinear starts. On the structure relaxed from parallel spins, rougher runs with fewer k-points give the states these energies in meV per Fe, by the share of Fe–Fe pairs that are opposed: parallel, 0; 1/3 at 2.60 Å and half at 2.92 Å, +35; 5/12 at 2.60 Å and 1/4 at 2.92 Å, +45; 1/3 at 2.60 Å and all at 2.92 Å, +57; all at 2.60 Å and none at 2.92 Å, +61. With each relaxed and with the full k-points, the best other state lies 22 meV per Fe higher. The list leaves out further states, from +78 up.", "Band gap (optB88-vdW): none, so it is a metal. The density of states at the Fermi level, averaged over about 0.1 eV, is 0.84 per eV per atom. Its spin polarisation is 75%, in favour of the minority spin."]}, "run_times": {"this_calculation": ["VASP, optB88-vdW single point, 17 runs (8 atoms): from 35 s (360 k-points, light settings) to 2.2 min (360 k-points, spin-polarised, light settings) on 16 vCPUs, summing to 20 min.", "VASP, optB88-vdW single point, 12 runs (spin-polarised): from 2.0 min (16 atoms, 200 k-points, light settings) to 31 min (32 atoms, 96 k-points, light settings) on 32 vCPUs, summing to 81 min.", "The learned potential PET-OMat, finite-difference Hessian to precondition DFT's relaxation, 8 runs: from 9 s (8 atoms) to 13 s (16 atoms) on 4 vCPUs (AMD EPYC), summing to 86 s.", "VASP, optB88-vdW relaxation, 4 runs (8 atoms): from 4.3 min (280 k-points, spin-polarised, 5 steps) to 5.9 min (700 k-points, spin-polarised, 3 steps) on 16 vCPUs, summing to 20 min.", "VASP, optB88-vdW relaxation, 5 runs: from 6.0 min (16 atoms, 144 k-points, 4 steps) to 52 min (32 atoms, 84 k-points, spin-polarised, 5 steps) on 32 vCPUs, summing to 2.4 h.", "VASP, optB88-vdW single point with band energies (8 atoms, 704 k-points, bands at 310 k-points, spin-polarised): 4.2 min on 16 vCPUs (Intel Xeon).", "Together these used 133 vCPU-hours."]}}